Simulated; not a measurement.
{"formula": "CaZn2(AsO4)2·4H2O", "space_group": "Pc", "property": "relaxed structure and formation energy", "method": {"name": "r²SCAN", "program": "dft", "known_error": "On oxides and halides in our tests, it missed measured formation enthalpies by 0.07 eV per atom and volumes by 1% on average. Its competing phases and elements may have used any of our builds. Put on one zero, their energies agreed within 0.13 meV per atom in nine of ten, but about one magnetic run in fifty ended in another state."}, "notes": ["The hull is built from a list of measured and predicted phases of these elements, in the same method. Most of those were relaxed by a learned potential and then loosely by DFT, which in a few left the potential's cell as it was.", "The formation energy leaves out zero-point energy, which matters with so much hydrogen.", "A label such as Zn1 counts that element's sites, in the structure's order.", "Our list of phases has no other structure of this formula, so none was compared.", "The gap in r²SCAN is typically 20 to 30% too narrow, by our tests."], "values": {"formation_energy_eV_per_atom": -1.472, "energy_above_hull_meV_per_atom": 11, "cohesive_energy_eV_per_atom": 4.01, "band_gap_eV": 3.98, "gap_is_direct": false, "least_direct_gap_eV": 4.02, "density_g_per_cm3": 3.19, "volume_Å3_per_atom": 10.85, "magnetic_order": "none", "dimensions_of_bonding": 3, "is_polar": true, "nearest_neighbours_Å": {"H–O": 0.97, "As–O": 1.67, "Zn–O": 1.9, "Ca–O": 2.32}, "neighbours": {"Ca": "6 O at 2.32 to 2.37 Å [CaO₆ octahedron, angles 83 to 99°]", "Zn1 and Zn2": "4 O at 1.90 to 2.00 Å [ZnO₄ tetrahedron, angles 101 to 117°]", "H1, H2, H3, H4 and H8": "1 O at 0.97 to 0.98 Å, facing 1 O at 1.77 to 1.97 Å (O–H···O 136 to 170°)", "H5 and H7": "1 O at 0.98 Å, facing 1 O at 1.72 to 1.73 Å (O–H···O 157 to 167°)", "H6": "1 O at 0.97 Å, facing 1 O at 2.08 Å (O–H···O 144°)", "As1 and As2": "4 O at 1.67 to 1.73 Å [AsO₄ tetrahedron, angles 104 to 112°]", "O1 and O10": "1 As at 1.68 Å and 1 Ca at 2.36 Å", "O2, O9, O11 and O12": "2 H at 0.97 to 0.98 Å (101 to 108° apart) and 1 Ca at 2.32 to 2.37 Å", "O3, O4, O7 and O8": "1 As at 1.67 to 1.69 Å and 1 Zn at 1.90 to 1.94 Å (As–O–Zn 125 to 135°)", "O5 and O6": "1 As at 1.72 to 1.73 Å and 2 Zn at 1.97 to 2.00 Å"}, "shortest_distances_of_other_pairs_Å": {"Zn–Zn": 3.42}, "lowest_mixture_of_other_formulas": [{"formula": "Zn3(AsO4)2·8H2O", "space_group": "C2/m", "share_of_atoms": 0.545, "formation_energy_eV_per_atom": -1.225, "structure_is_from": "the Materials Project"}, {"formula": "Ca2Zn(AsO4)2·2H2O", "space_group": "P-1", "share_of_atoms": 0.36, "formation_energy_eV_per_atom": -1.848, "structure_is_from": "the Materials Project"}, {"formula": "Zn2(AsO4)(OH)", "space_group": "Pnnm", "share_of_atoms": 0.076, "formation_energy_eV_per_atom": -1.489, "structure_is_from": "the Materials Project"}, {"formula": "CaAs2O6", "space_group": "P-31m", "share_of_atoms": 0.019, "formation_energy_eV_per_atom": -1.935, "structure_is_from": "the Materials Project"}], "energy_above_that_mixture_meV_per_atom": 11}, "measured": ["Measured at an unlisted temperature: a = 9.416 Å, b = 5.300 Å, c = 10.893 Å and β = 91.77° (Rieck et al., Mineralogy and Petrology 114, 319, 2020; COD 9017754). The relaxed volume is 0.1% smaller. In the measured cell, the relaxed fractional coordinates put every atom but H within 0.15 Å of its measured place, and every H within 0.32 Å. A measured place of H is often rough, above all where it was found with X-rays, which hardly see H and put it too near the atom that it is bonded to.", "Measured: volume 10.87 Å³/atom (diffraction)."], "structure": {"cell": {"a": 9.365, "b": 5.315, "c": 10.909, "beta": 92.15}, "sites": [["Ca", "2a", 0.0044, 0.2321, 0.0024], ["Zn", "2a", 0.4931, 0.0442, 0.8933], ["Zn", "2a", 0.4977, 0.4506, 0.5943], ["H", "2a", 0.0453, 0.4344, 0.7249], ["H", "2a", 0.0418, 0.2366, 0.3568], ["H", "2a", 0.1999, 0.1529, 0.6188], ["H", "2a", 0.2515, 0.0843, 0.182], ["H", "2a", 0.7469, 0.3671, 0.8484], ["H", "2a", 0.8232, 0.3775, 0.3848], ["H", "2a", 0.9334, 0.2962, 0.6371], ["H", "2a", 0.9421, 0.0648, 0.2714], ["As", "2a", 0.3099, 0.4752, 0.3335], ["As", "2a", 0.6786, 0.0296, 0.1551], ["O", "2a", 0.1391, 0.4787, 0.8693], ["O", "2a", 0.1915, 0.0288, 0.1117], ["O", "2a", 0.3364, 0.3911, 0.6966], ["O", "2a", 0.3403, 0.1626, 0.3274], ["O", "2a", 0.4246, 0.3864, 0.94], ["O", "2a", 0.572, 0.1163, 0.5433], ["O", "2a", 0.6368, 0.333, 0.1699], ["O", "2a", 0.6432, 0.1296, 0.7844], ["O", "2a", 0.8122, 0.4486, 0.9087], ["O", "2a", 0.8521, 0.0047, 0.6263], ["O", "2a", 0.9729, 0.0968, 0.3571], ["O", "2a", 1.0001, 0.439, 0.6425]], "relaxed_in": "r²SCAN", "before_relaxation": {"source": "a measured one from the Crystallography Open Database", "space_group": "Pc", "cell": {"a": 9.416, "b": 5.3, "c": 10.893, "beta": 91.77}, "sites": [["Ca", "2a", 0, 0.2425, 0], ["Zn", "2a", 0.4936, 0.0452, 0.8919], ["Zn", "2a", 0.4957, 0.4482, 0.5952], ["H", "2a", 0.028, 0.456, 0.721], ["H", "2a", 0.03, 0.226, 0.351], ["H", "2a", 0.222, 0.124, 0.601], ["H", "2a", 0.242, 0.109, 0.164], ["H", "2a", 0.746, 0.4, 0.852], ["H", "2a", 0.826, 0.376, 0.392], ["H", "2a", 0.939, 0.301, 0.644], ["H", "2a", 0.947, 0.05, 0.278], ["As", "2a", 0.3099, 0.4764, 0.3362], ["As", "2a", 0.6786, 0.0332, 0.1527], ["O", "2a", 0.1409, 0.4831, 0.8706], ["O", "2a", 0.1898, 0.0342, 0.1029], ["O", "2a", 0.3381, 0.3849, 0.7012], ["O", "2a", 0.3434, 0.1664, 0.328], ["O", "2a", 0.423, 0.3862, 0.9413], ["O", "2a", 0.5719, 0.1133, 0.5433], ["O", "2a", 0.6387, 0.339, 0.1638], ["O", "2a", 0.6467, 0.118, 0.7839], ["O", "2a", 0.8089, 0.46, 0.9089], ["O", "2a", 0.8505, 0.0018, 0.6199], ["O", "2a", 0.9831, 0.0767, 0.3547], ["O", "2a", 0.9982, 0.4377, 0.6425]]}}, "notes_on_the_results": {"notes": ["DFT reaches this structure both by itself and after a learned potential has taken the relaxation's first steps. No distortion of lower symmetry was looked for, except any that an order of spins or orbitals brings, so the crystal may be unstable against one.", "Through its 6 O, Ca shares corners with 2 As. Through its 4 O, each Zn shares corners with 2 Zn (Zn–O–Zn 120°) and 4 As. Through its 4 O, each As shares corners with 1 Ca and 4 Zn.", "The formation energy is relative to fcc Ca, hcp Zn, H₂ molecules, black As (not its usual form) and O₂ molecules.", "The relaxed crystal is itself among the listed phases, and the Materials Project or the COD lists a sample in its space group.", "No moments survive from a start with parallel spins.", "The band gap is indirect, from the zone-boundary point k = (0, 0.5, 0) to Γ. The least direct gap lies at Γ. Here k is in the reciprocal axes of the conventional cell."]}, "run_times": {"relaxation_and_ground_state": ["The learned potential PET-MAD, first guess at the structure, which DFT may not use (50 atoms): 30 s on 4 vCPUs (AMD EPYC).", "r²SCAN single point, 3 runs (50 atoms): from 20 s (24 k-points, spin-polarised) to 27 s (72 k-points) on 16 vCPUs (AMD EPYC), summing to 71 s.", "r²SCAN relaxation, 2 runs (50 atoms): 20 s (12 k-points, 7 steps) and 27 s (24 k-points, 6 steps) on 16 vCPUs (AMD EPYC).", "r²SCAN single point with band energies, 2 runs (50 atoms, 24 k-points): 18 s (bands at 10 k-points) and 52 s (bands at 55 k-points) on 16 vCPUs (AMD EPYC).", "Together these used 52 vCPU-minutes."]}}